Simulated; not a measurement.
{"formula": "Mg2GeO4", "space_group": "Pnma", "property": "spin–orbit splittings at the band edges", "method": {"name": "r²SCAN with spin–orbit coupling", "program": "dft", "known_error": "In our tests on 11 semiconductors with no atom heavier than tellurium, r²SCAN's split-off energies were typically 5% under the measured ones (in Carrier and Wei, arXiv:cond-mat/0403409), while its gaps are usually too narrow, and its spin splittings have had only one test against measurement (Sakano et al., arXiv:1205.3005)."}, "notes": ["The bands, and so the gap, were made self-consistent with spin–orbit coupling, with no atom moved.", "The crystal has an inversion, which with time reversal keeps every level twofold, so no band's spins are split.", "The remaining notes are on the crystal's structure and ground state.", "A real form can lie above another if it is made at high pressure or temperature. DFT can also misrank two forms, as r²SCAN puts rutile above anatase, and hcp Co above bcc.", "The gap in r²SCAN is typically 20 to 30% too narrow, by our tests."], "structure": {"cell": {"a": 10.293, "b": 6.023, "c": 4.913}, "sites": [["Mg", "4a", 0, 0, 0], ["Mg", "4c", 0.2243, 0.25, 0.4928], ["Ge", "4c", 0.4053, 0.25, 0.9356], ["O", "4c", 0.06, 0.25, 0.7292], ["O", "4c", 0.4082, 0.25, 0.2883], ["O", "8d", 0.1647, 0.521, 0.2661]], "relaxed_in": "r²SCAN", "starting_structure": "a calculated one from the Materials Project"}, "values": {"r²SCAN_gap_without_the_coupling_eV": 4.36, "r²SCAN_gap_with_the_coupling_eV": 4.36, "valence_top_at": "Γ", "conduction_bottom_at": "Γ", "valence_spin_splitting_meV": 0, "valence_spin_splitting_coefficient_α_eV_Å": 0, "conduction_spin_splitting_meV": 0, "conduction_spin_splitting_coefficient_α_eV_Å": 0}, "measured": ["Measured on Mg2GeO4 (spinel, Fd-3m): optical gap 5.1 eV (film, spectroscopic ellipsometry)."], "ground_state": {"method": "r²SCAN", "program": "dft", "energy_above_hull_meV_per_atom": 18, "magnetic_order": "none"}, "notes_on_the_results": {"notes": ["Without the coupling, neither edge is a threefold level that lies clear of the other bands, so no split-off energy is given.", "The remaining notes are on the crystal's structure and ground state.", "The crystal lies 18 meV per atom above another structure of this formula, a measured one (COD 9010486) in space group Fd-3m."]}, "run_times": {"this_property": ["r²SCAN+SOC single point with band energies (28 atoms, 36 k-points, with a search for the band edges): 8.1 min on 16 vCPUs (AMD EPYC)."]}}